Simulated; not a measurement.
{"material": "amorphous Mg₀.₇Ta₀.₃O₁.₄₅ on Ge", "family": "amorphous insulators on silicon, germanium and other cubic channels", "design": {"channel": "Ge", "host": "Mg", "guest": "Ta", "share": 0.3, "nitrogen": 0}, "what": "one periodic stack of amorphous Mg₀.₇Ta₀.₃O₁.₄₅ and Ge(001), with two interfaces", "formula": "Mg42Ta18Ge88O103", "method": "A stack is periodic, with two abrupt interfaces on Ge(001), and has no native oxide, interlayer, hydrogen or fixed charge. The insulator has just enough extra anions to take the electrons of the faces' cut bonds. The insulator was melted and quenched between the faces by the learned potential PET-MAD, with every mass set to 25 u, under restraints that keep the channel whole, its back bonds free of anions, the anions apart and the film unpolarised. Then r²SCAN relaxed it for up to about eight steps at one k-point, with the channel's inner planes held, and lined up the two sides by the potentials at their atoms. The insulator's edges are medians over 6 cells of the glass alone, which PET-MAD quenched and r²SCAN relaxed. They are from PBE0 with 1/ε∞ of exact exchange, in one snapshot of PET-MAD's zero-point and 300 K vibrations. The channel's edges are HSE06's at r²SCAN's lattice, with the valence edge raised as spin–orbit coupling raises r²SCAN's. The code is our DFT code, but for the channel's lattice and spin–orbit shift and the glass's ε∞, which are VASP's.", "check_against_measurements": {"summary": "This method failed its check, against internal photoemission from one group on 12 channels and photoemission from seven groups on silicon. Between channels, a change in the insulator's conduction edge over the channel's valence edge was 0.68 eV off (root mean square), where 0.5 was allowed and predicting no change gives 0.70. A change of insulator was 0.69 eV off for electrons, against 0.64, and 0.87 for holes, against 0.92. Without silica, both were about twice as far off as predicting no change. Against internal photoemission, the conduction edges of insulators other than silica lay 0.5 eV too low on silicon, on average, and 0.5 eV too high on germanium. Barriers for holes were 0.7 eV too high on average, and Al₂O₃'s and HfO₂'s on silicon 0.9 to 2.3 eV too high. Nine of the alloy channels weren't compared, SiGe among them. The channel's gap, which the barrier for electrons subtracts, is unchecked, as are the density, the permittivity and the bonds.", "properties": {}}, "caveats": ["The potential feels no long-range field, and it sets where the ions near the interface end up, and so the interface's dipole. Melting eight pairs again in r²SCAN moved their mean barriers by up to 0.7 eV, and the standard errors leave that out.", "A stack has a gap if r²SCAN gives it over 0.3 eV at its one k-point. The others are averaged in, and the mean is unsound if they are the majority.", "By our own rule, a cell is partly crystallised if its cations' strongest Bragg peak is over half a perfect crystal's. Glassy ones have 0.15 to 0.4 of it, and some lie between.", "The hybrid's gaps of these glasses can miss those of real films by about 2 eV either way. Silica's is 9.9 eV against a measured 8.9 (Afanas'ev and Stesmans, 2000)."], "this_stack": {"electron_barrier_ev": 2.756, "hole_barrier_ev": 2.868, "r2scan_gap_at_one_k_point_ev": 0.95}, "mean_of_all_stacks": {"electron_barrier_ev": 2.639, "hole_barrier_ev": 2.986, "percent_with_a_gap": 90.0}, "partly_crystallised": false, "strongest_bragg_peak_of_the_cations": 0.202, "mean_atom_of_the_channel_faces": {"bonds_to_insulator_anions": 2.0, "bonds_to_insulator_cations": 0.125, "bonds_along_the_face": 0.0, "share_with_under_four_bonds": 0.0}, "largest_force_left_ev_angstrom": 0.121, "quench_ps": 14.4, "structure_from_learned_potential": {"lattice_angstrom": [[11.361, 0.0, 0.0], [0.0, 11.361, 0.0], [0.0, 0.0, 33.247]], "sites_fractional": [["Ge", 0.0099, 0.0249, 0.4282], ["Ge", 0.2242, 0.2414, 0.4313], ["Ge", 0.0294, 0.5107, 0.4355], ["Ge", 0.263, 0.7229, 0.4286], ["Ge", 0.5101, 0.0475, 0.4261], ["Ge", 0.7373, 0.2391, 0.4288], ["Ge", 0.5302, 0.526, 0.4204], ["Ge", 0.7376, 0.7312, 0.4206], ["Ge", 0.1175, 0.3744, 0.3861], ["Ge", 0.3649, 0.1411, 0.3837], ["Ge", 0.1304, 0.8732, 0.3917], ["Ge", 0.3829, 0.6242, 0.3786], ["Ge", 0.6385, 0.3776, 0.3829], ["Ge", 0.869, 0.1238, 0.384], ["Ge", 0.6223, 0.8863, 0.3867], ["Ge", 0.8849, 0.6141, 0.3865], ["Ge", 0.9961, 0.2501, 0.3425], ["Ge", 0.2493, 0.9977, 0.3442], ["Ge", 0.0042, 0.7517, 0.3451], ["Ge", 0.2476, 0.4951, 0.342], ["Ge", 0.5014, 0.2571, 0.3422], ["Ge", 0.7493, 0.9987, 0.3416], ["Ge", 0.5039, 0.7594, 0.3412], ["Ge", 0.7591, 0.501, 0.3408], ["Ge", 0.125, 0.125, 0.299], ["Ge", 0.375, 0.375, 0.299], ["Ge", 0.125, 0.625, 0.299], ["Ge", 0.375, 0.875, 0.299], ["Ge", 0.625, 0.125, 0.299], ["Ge", 0.875, 0.375, 0.299], ["Ge", 0.625, 0.625, 0.299], ["Ge", 0.875, 0.875, 0.299], ["Ge", 0.0, 0.0, 0.2563], ["Ge", 0.25, 0.25, 0.2563], ["Ge", 0.0, 0.5, 0.2563], ["Ge", 0.25, 0.75, 0.2563], ["Ge", 0.5, 0.0, 0.2563], ["Ge", 0.75, 0.25, 0.2563], ["Ge", 0.5, 0.5, 0.2563], ["Ge", 0.75, 0.75, 0.2563], ["Ge", 0.125, 0.375, 0.2136], ["Ge", 0.375, 0.125, 0.2136], ["Ge", 0.125, 0.875, 0.2136], ["Ge", 0.375, 0.625, 0.2136], ["Ge", 0.625, 0.375, 0.2136], ["Ge", 0.875, 0.125, 0.2136], ["Ge", 0.625, 0.875, 0.2136], ["Ge", 0.875, 0.625, 0.2136], ["Ge", 0.0, 0.25, 0.1709], ["Ge", 0.25, 0.0, 0.1709], ["Ge", 0.0, 0.75, 0.1709], ["Ge", 0.25, 0.5, 0.1709], ["Ge", 0.5, 0.25, 0.1709], ["Ge", 0.75, 0.0, 0.1709], ["Ge", 0.5, 0.75, 0.1709], ["Ge", 0.75, 0.5, 0.1709], ["Ge", 0.125, 0.125, 0.1281], ["Ge", 0.375, 0.375, 0.1281], ["Ge", 0.125, 0.625, 0.1281], ["Ge", 0.375, 0.875, 0.1281], ["Ge", 0.625, 0.125, 0.1281], ["Ge", 0.875, 0.375, 0.1281], ["Ge", 0.625, 0.625, 0.1281], ["Ge", 0.875, 0.875, 0.1281], ["Ge", 0.9958, 0.0031, 0.0855], ["Ge", 0.2513, 0.2534, 0.0852], ["Ge", 0.9926, 0.5055, 0.0853], ["Ge", 0.2494, 0.7546, 0.0863], ["Ge", 0.4977, 0.9998, 0.084], ["Ge", 0.7509, 0.2523, 0.086], ["Ge", 0.4978, 0.4997, 0.0846], ["Ge", 0.7504, 0.7527, 0.0837], ["Ge", 0.1209, 0.3808, 0.0461], ["Ge", 0.3779, 0.1317, 0.0415], ["Ge", 0.1317, 0.8877, 0.045], ["Ge", 0.3713, 0.6302, 0.0438], ["Ge", 0.6286, 0.3751, 0.0435], ["Ge", 0.8743, 0.1315, 0.0429], ["Ge", 0.6248, 0.8774, 0.0406], ["Ge", 0.8749, 0.631, 0.0389], ["Ge", 0.0181, 0.2428, 0.0019], ["Ge", 0.2294, 0.0336, 0.0005], ["Ge", 0.0314, 0.7457, 0.0023], ["Ge", 0.2269, 0.5223, 0.0041], ["Ge", 0.5255, 0.2336, 1.0], ["Ge", 0.7388, 0.0206, 0.0007], ["Ge", 0.5115, 0.7325, 0.0005], ["Ge", 0.7325, 0.5114, 0.9988], ["O", 0.349, 0.7173, 0.4741], ["O", 0.4604, 0.1357, 0.7035], ["O", 0.0032, 0.9096, 0.6764], ["O", 0.3125, 0.073, 0.8388], ["O", 0.1655, 0.1409, 0.6082], ["O", 0.0526, 0.6949, 0.5229], ["Ta", 0.6954, 0.4579, 0.6791], ["Mg", 0.2232, 0.7386, 0.5205], ["Ta", 0.3386, 0.2624, 0.7156], ["O", 0.8236, 0.5303, 0.651], ["O", 0.0468, 0.5577, 0.8216], ["Mg", 0.8391, 0.0283, 0.5812], ["O", 0.1174, 0.8458, 0.7447], ["O", 0.1993, 0.3611, 0.7238], ["O", 0.6538, 0.813, 0.5199], ["O", 0.986, 0.3232, 0.9581], ["O", 0.9863, 0.3546, 0.6288], ["Ta", 0.6227, 0.8857, 0.6496], ["Mg", 0.4821, 0.6114, 0.6751], ["O", 0.1036, 0.3403, 0.556], ["O", 0.7606, 0.1924, 0.9084], ["Mg", 0.5576, 0.2601, 0.8037], ["O", 0.8118, 0.4506, 0.7278], ["O", 0.2763, 0.7577, 0.7962], ["O", 0.233, 0.1397, 0.6997], ["Ta", 0.0355, 0.768, 0.7048], ["O", 0.5499, 0.236, 0.6138], ["Mg", 0.3464, 0.0002, 0.6809], ["O", 0.8265, 0.9684, 0.9622], ["O", 0.2653, 0.9643, 0.9555], ["Mg", 0.1087, 0.7056, 0.7913], ["O", 0.8742, 0.7463, 0.7203], ["O", 0.9544, 0.1593, 0.5458], ["O", 0.6323, 0.1248, 0.9808], ["Ta", 0.8168, 0.2837, 0.7389], ["O", 0.8175, 0.2912, 0.4676], ["Ta", 0.464, 0.0463, 0.8538], ["O", 0.4642, 0.865, 0.859], ["O", 0.4074, 0.3626, 0.6796], ["Mg", 0.9185, 0.3183, 0.5134], ["Mg", 0.0912, 0.213, 0.7277], ["Ta", 0.3764, 0.572, 0.5707], ["Ta", 0.8388, 0.7942, 0.7756], ["O", 0.1253, 0.6666, 0.6713], ["O", 0.5951, 0.5328, 0.7153], ["O", 0.2977, 0.5729, 0.846], ["O", 0.7441, 0.7483, 0.9384], ["Mg", 0.638, 0.5771, 0.7695], ["O", 0.2877, 0.3173, 0.4735], ["Mg", 0.6374, 0.8288, 0.852], ["Ta", 0.8762, 0.1027, 0.8802], ["Mg", 0.5891, 0.1703, 0.9188], ["O", 0.923, 0.1839, 0.7122], ["O", 0.7373, 0.9042, 0.607], ["Mg", 0.1019, 0.982, 0.6326], ["Mg", 0.6608, 0.6964, 0.5707], ["O", 0.0163, 0.4505, 0.4835], ["O", 0.5931, 0.4867, 0.6368], ["O", 0.5569, 0.0473, 0.8035], ["O", 0.1304, 0.6333, 0.9805], ["Ta", 0.571, 0.2028, 0.5589], ["O", 0.9423, 0.0962, 0.6226], ["O", 0.6192, 0.3236, 0.5286], ["O", 0.1208, 0.1296, 0.4486], ["O", 0.985, 0.9893, 0.9004], ["O", 0.7997, 0.6309, 0.788], ["O", 0.259, 0.8969, 0.6425], ["Mg", 0.3942, 0.3931, 0.9226], ["O", 0.5324, 0.2047, 0.8601], ["Ta", 0.178, 0.4671, 0.8513], ["O", 0.8313, 0.6575, 0.5801], ["O", 0.5928, 0.173, 0.4485], ["O", 0.2148, 0.1294, 0.5263], ["Mg", 0.0613, 0.0484, 0.514], ["Mg", 0.1046, 0.6814, 0.9182], ["O", 0.254, 0.3626, 0.8894], ["Mg", 0.8499, 0.3461, 0.9194], ["O", 0.7101, 0.8636, 0.8008], ["O", 0.2304, 0.7952, 0.898], ["Ta", 0.6465, 0.4974, 0.8607], ["O", 0.0631, 0.6128, 0.743], ["O", 0.5204, 0.7038, 0.7777], ["O", 0.0185, 0.8159, 0.9546], ["O", 0.1725, 0.5915, 0.4431], ["O", 0.9424, 0.9968, 0.474], ["O", 0.9752, 0.8167, 0.805], ["O", 0.8638, 0.9627, 0.7521], ["O", 0.9729, 0.2368, 0.8774], ["O", 0.3772, 0.573, 0.6272], ["Ta", 0.8578, 0.8454, 0.9195], ["O", 0.9028, 0.8965, 0.5453], ["Mg", 0.4646, 0.0571, 0.7551], ["Mg", 0.0866, 0.5109, 0.5355], ["Mg", 0.3893, 0.8694, 0.6046], ["O", 0.5479, 0.7954, 0.6014], ["O", 0.8033, 0.4547, 0.871], ["Mg", 0.3898, 0.884, 0.9229], ["O", 0.2981, 0.7303, 0.5748], ["O", 0.466, 0.465, 0.4637], ["O", 0.7013, 0.0128, 0.6795], ["O", 0.5167, 0.6139, 0.5448], ["O", 0.0623, 0.8291, 0.601], ["O", 0.6015, 0.4405, 0.8099], ["Mg", 0.0284, 0.9739, 0.7765], ["Ta", 0.9641, 0.7539, 0.5653], ["O", 0.428, 0.9635, 0.5563], ["O", 0.1579, 0.3375, 0.8166], ["O", 0.4228, 0.9977, 0.4671], ["O", 0.2092, 0.9103, 0.51], ["Mg", 0.2986, 0.498, 0.4747], ["O", 0.3445, 0.6407, 0.7164], ["Mg", 0.2473, 0.1959, 0.8053], ["O", 0.5388, 0.4774, 0.9019], ["O", 0.6033, 0.6044, 0.9889], ["Mg", 0.1316, 0.3755, 0.931], ["O", 0.8695, 0.4211, 0.5593], ["O", 0.924, 0.336, 0.7785], ["Ta", 0.0336, 0.2213, 0.5946], ["O", 0.1258, 0.1408, 0.9822], ["O", 0.4911, 0.9846, 0.6423], ["Mg", 0.6101, 0.6441, 0.9299], ["O", 0.0486, 0.5846, 0.5913], ["O", 0.2553, 0.5515, 0.528], ["Ta", 0.3319, 0.0188, 0.5154], ["Mg", 0.1321, 0.9239, 0.9206], ["Mg", 0.593, 0.1502, 0.6667], ["O", 0.3787, 0.3989, 0.5712], ["O", 0.2701, 0.4422, 0.9622], ["Mg", 0.1953, 0.7373, 0.6243], ["Mg", 0.8073, 0.8871, 0.4971], ["Mg", 0.1914, 0.5412, 0.7109], ["O", 0.4793, 0.7568, 0.9492], ["O", 0.4836, 0.0323, 0.9106], ["O", 0.4875, 0.2784, 0.9517], ["O", 0.8661, 0.0997, 0.8244], ["O", 0.6136, 0.6465, 0.4442], ["O", 0.3971, 0.9117, 0.7336], ["Mg", 0.3293, 0.7449, 0.8523], ["O", 0.5811, 0.7579, 0.6811], ["O", 0.7621, 0.4683, 0.9504], ["Mg", 0.5308, 0.7115, 0.4945], ["O", 0.1002, 0.1297, 0.7806], ["O", 0.6459, 0.659, 0.8659], ["O", 0.7665, 0.9329, 0.8808], ["Mg", 0.0059, 0.2376, 0.8173], ["O", 0.7005, 0.2914, 0.6875], ["Mg", 0.2657, 0.2893, 0.5406], ["Mg", 0.9386, 0.5167, 0.7702], ["Mg", 0.932, 0.5751, 0.8654], ["Ta", 0.3856, 0.7566, 0.7543], ["Ta", 0.9178, 0.4926, 0.6054], ["Mg", 0.4946, 0.3044, 0.4845], ["Mg", 0.7368, 0.0379, 0.7894], ["Mg", 0.6033, 0.9209, 0.5621], ["O", 0.945, 0.7279, 0.8901], ["O", 0.0747, 0.5129, 0.898], ["O", 0.3946, 0.2324, 0.7716], ["O", 0.4335, 0.1835, 0.5259], ["O", 0.6985, 0.2087, 0.7687], ["O", 0.8349, 0.7806, 0.4554], ["Mg", 0.8724, 0.0193, 0.692], ["O", 0.6792, 0.0792, 0.5542], ["Mg", 0.4561, 0.3855, 0.6251]]}, "structure_after_r2scan": {"lattice_angstrom": [[11.361, 0.0, 0.0], [0.0, 11.361, 0.0], [0.0, 0.0, 33.247]], "sites_fractional": [["Ge", 0.0091, 0.0224, 0.4277], ["Ge", 0.2199, 0.2379, 0.429], ["Ge", 0.0218, 0.5114, 0.4331], ["Ge", 0.2576, 0.7199, 0.4261], ["Ge", 0.5053, 0.0415, 0.4252], ["Ge", 0.7344, 0.2323, 0.4294], ["Ge", 0.5242, 0.522, 0.4189], ["Ge", 0.7344, 0.7252, 0.4234], ["Ge", 0.1138, 0.3742, 0.3852], ["Ge", 0.3653, 0.1383, 0.3828], ["Ge", 0.1279, 0.8727, 0.3911], ["Ge", 0.3804, 0.6229, 0.3772], ["Ge", 0.6385, 0.375, 0.3838], ["Ge", 0.8677, 0.1215, 0.3839], ["Ge", 0.6243, 0.8837, 0.3884], ["Ge", 0.8795, 0.6176, 0.3855], ["Ge", 0.9941, 0.2484, 0.3416], ["Ge", 0.248, 0.9965, 0.3433], ["Ge", 0.0032, 0.7515, 0.3441], ["Ge", 0.2454, 0.4934, 0.3409], ["Ge", 0.5015, 0.2563, 0.3417], ["Ge", 0.7479, 0.9967, 0.3413], ["Ge", 0.5048, 0.7592, 0.3411], ["Ge", 0.757, 0.4991, 0.3404], ["Ge", 0.125, 0.125, 0.299], ["Ge", 0.375, 0.375, 0.299], ["Ge", 0.125, 0.625, 0.299], ["Ge", 0.375, 0.875, 0.299], ["Ge", 0.625, 0.125, 0.299], ["Ge", 0.875, 0.375, 0.299], ["Ge", 0.625, 0.625, 0.299], ["Ge", 0.875, 0.875, 0.299], ["Ge", 0.0, 0.0, 0.2563], ["Ge", 0.25, 0.25, 0.2563], ["Ge", 0.0, 0.5, 0.2563], ["Ge", 0.25, 0.75, 0.2563], ["Ge", 0.5, 0.0, 0.2563], ["Ge", 0.75, 0.25, 0.2563], ["Ge", 0.5, 0.5, 0.2563], ["Ge", 0.75, 0.75, 0.2563], ["Ge", 0.125, 0.375, 0.2136], ["Ge", 0.375, 0.125, 0.2136], ["Ge", 0.125, 0.875, 0.2136], ["Ge", 0.375, 0.625, 0.2136], ["Ge", 0.625, 0.375, 0.2136], ["Ge", 0.875, 0.125, 0.2136], ["Ge", 0.625, 0.875, 0.2136], ["Ge", 0.875, 0.625, 0.2136], ["Ge", 0.0, 0.25, 0.1709], ["Ge", 0.25, 0.0, 0.1709], ["Ge", 0.0, 0.75, 0.1709], ["Ge", 0.25, 0.5, 0.1709], ["Ge", 0.5, 0.25, 0.1709], ["Ge", 0.75, 0.0, 0.1709], ["Ge", 0.5, 0.75, 0.1709], ["Ge", 0.75, 0.5, 0.1709], ["Ge", 0.125, 0.125, 0.1281], ["Ge", 0.375, 0.375, 0.1281], ["Ge", 0.125, 0.625, 0.1281], ["Ge", 0.375, 0.875, 0.1281], ["Ge", 0.625, 0.125, 0.1281], ["Ge", 0.875, 0.375, 0.1281], ["Ge", 0.625, 0.625, 0.1281], ["Ge", 0.875, 0.875, 0.1281], ["Ge", 0.9966, 0.0016, 0.0855], ["Ge", 0.2523, 0.2513, 0.0853], ["Ge", 0.994, 0.5033, 0.0851], ["Ge", 0.2511, 0.7521, 0.0865], ["Ge", 0.4987, 0.9976, 0.0843], ["Ge", 0.7515, 0.2505, 0.0861], ["Ge", 0.4987, 0.4979, 0.0851], ["Ge", 0.7517, 0.75, 0.084], ["Ge", 0.121, 0.3767, 0.0454], ["Ge", 0.3772, 0.1267, 0.0413], ["Ge", 0.13, 0.8814, 0.0452], ["Ge", 0.3723, 0.6266, 0.0436], ["Ge", 0.6267, 0.3716, 0.0435], ["Ge", 0.8736, 0.1284, 0.0422], ["Ge", 0.6246, 0.8728, 0.0409], ["Ge", 0.8731, 0.6262, 0.0384], ["Ge", 0.019, 0.237, 0.0012], ["Ge", 0.2295, 0.0238, 0.001], ["Ge", 0.0298, 0.7399, 0.0025], ["Ge", 0.2283, 0.5183, 0.0041], ["Ge", 0.5248, 0.2286, 0.9999], ["Ge", 0.7368, 0.0154, 0.001], ["Ge", 0.5146, 0.7255, 0.0005], ["Ge", 0.7318, 0.5044, 0.9987], ["O", 0.3414, 0.7144, 0.4719], ["O", 0.4485, 0.1261, 0.701], ["O", 0.9869, 0.9025, 0.672], ["O", 0.2984, 0.069, 0.8401], ["O", 0.1243, 0.116, 0.6101], ["O", 0.0435, 0.6883, 0.5198], ["Ta", 0.6744, 0.4482, 0.6763], ["Mg", 0.2129, 0.7323, 0.5168], ["Ta", 0.3242, 0.2506, 0.7129], ["O", 0.802, 0.5188, 0.6473], ["O", 0.0386, 0.5505, 0.8204], ["Mg", 0.8195, 0.0237, 0.5784], ["O", 0.1009, 0.837, 0.7406], ["O", 0.1849, 0.3485, 0.7223], ["O", 0.6433, 0.8059, 0.5175], ["O", 0.9901, 0.3102, 0.9558], ["O", 0.9816, 0.3542, 0.6282], ["Ta", 0.6098, 0.8742, 0.647], ["Mg", 0.4616, 0.6012, 0.6723], ["O", 0.0783, 0.3286, 0.5515], ["O", 0.7534, 0.1794, 0.9073], ["Mg", 0.5445, 0.2554, 0.8021], ["O", 0.7942, 0.442, 0.7243], ["O", 0.2597, 0.7523, 0.7942], ["O", 0.2204, 0.1267, 0.6973], ["Ta", 0.018, 0.7589, 0.7009], ["O", 0.5349, 0.2223, 0.6103], ["Mg", 0.3396, 0.987, 0.6794], ["O", 0.8198, 0.9568, 0.9624], ["O", 0.2611, 0.9559, 0.9555], ["Mg", 0.0932, 0.6975, 0.7881], ["O", 0.8577, 0.7366, 0.7166], ["O", 0.9378, 0.1416, 0.5456], ["O", 0.6287, 0.1179, 0.9811], ["Ta", 0.8001, 0.2763, 0.7362], ["O", 0.8147, 0.2742, 0.4694], ["Ta", 0.4515, 0.0421, 0.8529], ["O", 0.4527, 0.8592, 0.8581], ["O", 0.3875, 0.3515, 0.676], ["Mg", 0.9198, 0.306, 0.5138], ["Mg", 0.0778, 0.2018, 0.7247], ["Ta", 0.3634, 0.5647, 0.5682], ["Ta", 0.8231, 0.7869, 0.7719], ["O", 0.1055, 0.6538, 0.6683], ["O", 0.5757, 0.5221, 0.7132], ["O", 0.2908, 0.5661, 0.8432], ["O", 0.7426, 0.7341, 0.9379], ["Mg", 0.6204, 0.5694, 0.7669], ["O", 0.2773, 0.3121, 0.4726], ["Mg", 0.6252, 0.8235, 0.849], ["Ta", 0.8671, 0.0914, 0.8779], ["Mg", 0.5825, 0.1616, 0.9179], ["O", 0.9084, 0.1764, 0.7107], ["O", 0.7248, 0.8966, 0.6045], ["Mg", 0.1054, 0.9534, 0.6319], ["Mg", 0.6506, 0.6868, 0.5672], ["O", 0.0065, 0.4483, 0.4806], ["O", 0.5671, 0.4791, 0.6349], ["O", 0.5432, 0.0384, 0.8028], ["O", 0.1284, 0.6275, 0.9811], ["Ta", 0.5565, 0.1918, 0.5552], ["O", 0.8864, 0.1185, 0.6226], ["O", 0.6029, 0.3162, 0.5265], ["O", 0.1203, 0.1256, 0.4463], ["O", 0.978, 0.9823, 0.8997], ["O", 0.7831, 0.6227, 0.7852], ["O", 0.2561, 0.8755, 0.6425], ["Mg", 0.3929, 0.3864, 0.921], ["O", 0.5212, 0.1997, 0.8592], ["Ta", 0.1707, 0.461, 0.8494], ["O", 0.8213, 0.6487, 0.5768], ["O", 0.5877, 0.1667, 0.4472], ["O", 0.1993, 0.1176, 0.5279], ["Mg", 0.045, 0.0218, 0.5185], ["Mg", 0.0999, 0.6758, 0.9177], ["O", 0.25, 0.36, 0.8884], ["Mg", 0.849, 0.3325, 0.9174], ["O", 0.6958, 0.8568, 0.7978], ["O", 0.2248, 0.7885, 0.8976], ["Ta", 0.6407, 0.494, 0.8588], ["O", 0.045, 0.6046, 0.7406], ["O", 0.5016, 0.6941, 0.7761], ["O", 0.0138, 0.8084, 0.9547], ["O", 0.1651, 0.591, 0.4409], ["O", 0.9381, 0.9869, 0.4723], ["O", 0.9583, 0.8065, 0.8021], ["O", 0.8498, 0.9537, 0.7485], ["O", 0.9596, 0.2283, 0.8744], ["O", 0.3464, 0.5777, 0.625], ["Ta", 0.8513, 0.8359, 0.9189], ["O", 0.9017, 0.8918, 0.5447], ["Mg", 0.4559, 0.0494, 0.753], ["Mg", 0.0759, 0.5039, 0.5326], ["Mg", 0.3788, 0.8572, 0.6014], ["O", 0.5368, 0.7847, 0.5982], ["O", 0.7963, 0.4514, 0.8707], ["Mg", 0.3841, 0.8754, 0.9215], ["O", 0.289, 0.7244, 0.57], ["O", 0.4552, 0.4585, 0.4609], ["O", 0.6842, 0.9994, 0.6786], ["O", 0.5048, 0.6036, 0.5424], ["O", 0.0618, 0.8112, 0.5989], ["O", 0.5915, 0.4341, 0.8088], ["Mg", 0.0129, 0.9659, 0.773], ["Ta", 0.9584, 0.7423, 0.5633], ["O", 0.4136, 0.9553, 0.5536], ["O", 0.147, 0.3287, 0.8161], ["O", 0.4122, 0.9925, 0.4649], ["O", 0.1954, 0.9031, 0.5073], ["Mg", 0.2886, 0.4926, 0.4716], ["O", 0.3254, 0.6319, 0.7146], ["Mg", 0.234, 0.1858, 0.8034], ["O", 0.5377, 0.473, 0.9014], ["O", 0.603, 0.5968, 0.9873], ["Mg", 0.1324, 0.3761, 0.9309], ["O", 0.8481, 0.398, 0.5606], ["O", 0.905, 0.3301, 0.7767], ["Ta", 0.0022, 0.2102, 0.5954], ["O", 0.1247, 0.1307, 0.9843], ["O", 0.4797, 0.9746, 0.6391], ["Mg", 0.6016, 0.6408, 0.928], ["O", 0.034, 0.5737, 0.587], ["O", 0.2447, 0.5433, 0.5251], ["Ta", 0.3179, 0.0126, 0.5129], ["Mg", 0.1262, 0.9185, 0.9203], ["Mg", 0.58, 0.1376, 0.6633], ["O", 0.3594, 0.3914, 0.5701], ["O", 0.2715, 0.4415, 0.9614], ["Mg", 0.1965, 0.7113, 0.6231], ["Mg", 0.802, 0.8792, 0.4966], ["Mg", 0.1727, 0.53, 0.7088], ["O", 0.4772, 0.7533, 0.9498], ["O", 0.4767, 0.0253, 0.9095], ["O", 0.4845, 0.2719, 0.9516], ["O", 0.8544, 0.0856, 0.8222], ["O", 0.6054, 0.6417, 0.4435], ["O", 0.3853, 0.9039, 0.7325], ["Mg", 0.3178, 0.7401, 0.8498], ["O", 0.5624, 0.7474, 0.6783], ["O", 0.7681, 0.4476, 0.953], ["Mg", 0.5187, 0.7056, 0.4926], ["O", 0.0865, 0.1218, 0.7784], ["O", 0.6371, 0.6558, 0.8646], ["O", 0.7581, 0.9209, 0.8803], ["Mg", 0.9924, 0.2321, 0.8144], ["O", 0.6812, 0.282, 0.6852], ["Mg", 0.2432, 0.2829, 0.5373], ["Mg", 0.9194, 0.5094, 0.7671], ["Mg", 0.9267, 0.5701, 0.8645], ["Ta", 0.3685, 0.7479, 0.7521], ["Ta", 0.9021, 0.4828, 0.603], ["Mg", 0.481, 0.2983, 0.482], ["Mg", 0.7247, 0.0299, 0.7862], ["Mg", 0.5897, 0.912, 0.5594], ["O", 0.9422, 0.7222, 0.8895], ["O", 0.0702, 0.5082, 0.8971], ["O", 0.3809, 0.2215, 0.7695], ["O", 0.4186, 0.1747, 0.5225], ["O", 0.6832, 0.2001, 0.7667], ["O", 0.8314, 0.7549, 0.4609], ["Mg", 0.8565, 0.0162, 0.6866], ["O", 0.6643, 0.0685, 0.5494], ["Mg", 0.4408, 0.3669, 0.6219]]}, "definitions": "The barrier for holes is the channel's valence edge less the insulator's, and that for electrons is the insulator's conduction edge less the channel's. By our own rule, the glass's valence edge passes over one filled level for every 20 anions, which in oxides usually puts it 0.2 to 0.7 eV under the highest, and with nitrogen can put it further. Its conduction edge passes over up to as many empty levels that are spread over fewer than ten atoms.", "run_times": ["r²SCAN and HSE06 on the channel's crystal in our DFT code (8 atoms): 44 s on 16 vCPUs (Intel Xeon).", "melt, quench and vibrations of the glass with PET-MAD, 6 runs (115 atoms): 2,219 to 2,625 s each on 4 vCPUs (AMD EPYC).", "r²SCAN relaxation of the glass in our DFT code, 6 runs (115 atoms): 159 to 523 s each on 16 vCPUs (AMD EPYC).", "levels of the glass in our DFT code, once with HSE06 and twice with dielectric-dependent PBE0, 6 runs (115 atoms): 299 to 588 s each on 16 vCPUs (AMD EPYC).", "melt and quench of the insulator on the channel with PET-MAD, 10 runs (251 atoms): 782 to 1,534 s each on 16 vCPUs (AMD EPYC, Intel Xeon).", "r²SCAN relaxation of the stack in our DFT code, 10 runs (251 atoms): 276 to 658 s each on 16 vCPUs (AMD EPYC, Intel Xeon)."]}